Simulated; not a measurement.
{"formula": "Y3Si2O6Cl5", "space_group": "C2/m", "property": "orbital make-up of the electronic states", "method": {"name": "r²SCAN, with Löwdin's projections of the states", "program": "our DFT code", "known_error": "In our tests on 61 crystals, our DFT code and VASP agreed within 0.05 eV on a centre and 1 point on a share nine times in ten, but another choice of orbitals often changes a share by 10 to 60% of itself, and typically moves a centre by 0.1 eV, or by 0.3 for an early metal's d and 0.7 for a metal's p."}, "notes": ["Our DFT code projects the states on free atoms' orbitals, made orthogonal by Löwdin's method, and our own script averages over energy, so counts and shares are approximate.", "A shell's centre is the mean energy of the middle 80% of its filled states, over all its element's atoms, and its marks are the means around their 10% and 90% points. Its count includes its share of the bonds, so a formally empty shell has one too.", "What a shell has below the lowest energy that is counted, as in the 2s bands of N, O and F, is left out, so its count can be short.", "Energies are from the valence-band top, and states are counted down to −12 eV. A shell may have gaps between its marks, so its centre is a mean and needn't be a level. Weight in a distant band can pull a mark far out, and the centre too.", "The shares of the highest filled and the lowest empty state are means over any states that are degenerate with them. Those within 0.3 eV can differ, since a flatter band nearby can outweigh that state.", "The rest of the states lies in shells that aren't named, such as most elements' outer s, or in no orbital, as between the atoms. Most metals' empty p shells aren't projected on, so their neighbours' counts and shares take in part of that weight.", "The d shell of Y is wide enough to take in part of the neighbours' states, so its weight in the filled states can be too high.", "The remaining notes are on the crystal's structure and ground state.", "The gap in r²SCAN is typically 20 to 30% too narrow, by our tests."], "structure": {"cell": {"a": 10.576, "b": 10.384, "c": 11.619, "beta": 103.26}, "sites": [["Y", "4e", 0.25, 0.25, 0], ["Y", "8j", 0.1671, 0.2487, 0.67], ["Si", "8j", 0.0364, 0.1452, 0.1444], ["O", "4g", 0, 0.1399, 0], ["O", "4i", 0.0483, 0, 0.1956], ["O", "8j", 0.0874, 0.2194, 0.8284], ["O", "8j", 0.1744, 0.2183, 0.1716], ["Cl", "4i", 0.2218, 0, 0.6656], ["Cl", "4i", 0.3131, 0, 0.003], ["Cl", "4i", 0.3773, 0, 0.3578], ["Cl", "8j", 0.1055, 0.2201, 0.4205]], "relaxed_in": "r²SCAN", "starting_structure": "a measured one from the Crystallography Open Database"}, "values": {"filled_shells": {"Y 4d": {"electrons_per_atom": 1.2, "centre_eV": -2.2, "lower_mark_eV": -4.2, "upper_mark_eV": -0.8}, "Si 3p": {"electrons_per_atom": 0.9, "centre_eV": -4.44, "lower_mark_eV": -7.1, "upper_mark_eV": -2.2}, "O 2p": {"electrons_per_atom": 5.1, "centre_eV": -2.6, "lower_mark_eV": -5.8, "upper_mark_eV": -0.8}, "Cl 3p": {"electrons_per_atom": 5.5, "centre_eV": -1.18, "lower_mark_eV": -2.6, "upper_mark_eV": -0.2}}, "shares_within_0.3_eV_of_the_valence_band_top_percent": {"Cl 3p": 87, "O 2p": 11, "Y 4d": 1, "the rest": 1}, "shares_within_0.3_eV_of_the_conduction_band_bottom_percent": {"Y 4d": 93, "O 2p": 2, "Cl 3p": 2, "the rest": 3}, "shares_of_the_highest_filled_state_percent": {"Cl 3p": 91, "O 2p": 7, "the rest": 1}, "shares_of_the_lowest_empty_state_percent": {"Y 4d": 93, "O 2p": 3, "Cl 3p": 1, "the rest": 2}}, "ground_state": {"method": "r²SCAN", "program": "our DFT code", "energy_above_hull_meV_per_atom": 2, "magnetic_order": "none"}, "run_times": {"this_property": ["Our DFT code, r²SCAN single point with density of states (32 atoms, 48 k-points, 320-point k-mesh for the density of states): 72 s on 16 vCPUs (AMD EPYC)."]}}